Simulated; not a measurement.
{"formula": "Tl6TeO12", "space_group": "R-3", "property": "phonon spectrum", "method": {"name": "harmonic phonons by finite displacements in r²SCAN", "program": "The DFT code for the forces and phonopy 4.13 for the interpolation, with our own scripts for the force constants and sums", "known_error": "In our tests on crystals that r²SCAN makes metals without moments, the entropy at 298 K was typically 2% from the measured one and at worst 13% too low (13 crystals), the highest optical frequency at Γ, without any longitudinal shift, typically 4% and at worst 14% (14), and the zone's boundary wasn't tested."}, "notes": ["The force constants are from frozen waves at 4 distinct wavevectors, on a superlattice that is at least 12 Å across.", "The electrons are smeared by 0.15 eV, which weakens any anomaly that comes from the Fermi surface.", "The sums over the modes are given whether or not the crystal survives to each temperature, and leave out anharmonicity, thermal expansion and the electrons' part.", "The k-points can move a metal's low modes far: in our tests a denser mesh raised one by half in one metal, and made a large imaginary one real in another.", "An instability that the Fermi surface causes between the calculated wavevectors could be missed, as could a weak one to a uniform strain.", "The Debye temperature is that of a Debye spectrum with the same mean frequency, and can lie far from the usual one, which rests on the sound waves.", "The dispersion's lines are in the reciprocal axes of the conventional cell, and run from Γ up to the wave that doubles the primitive cell. A point with * is interpolated, which is least sure for the lowest branches, and can make a real mode imaginary.", "Wavevectors q are in the reciprocal axes of the conventional cell. After ≡ comes the shortest equivalent one.", "The vibrations are calculated without spin–orbit coupling, which can shift them with such heavy atoms."], "caution": "Some of these results are doubtful; see the notes after them.", "values": {"has_imaginary_modes": false, "highest_frequency_cm-1": 695, "optical_frequencies_at_gamma_cm-1": [63, 63, 66, 74, 82, 82, 92, 100, 100, 110, 122, 122, 138, 144, 144, 149, 149, 150, 171, 195, 195, 231, 243, 243, 267, 269, 269, 284, 310, 310, 354, 354, 367, 367, 385, 401, 407, 420, 420, 441, 459, 459, 484, 496, 496, 524, 524, 559, 581, 609, 609, 612, 612, 694], "frequencies_at_zone_boundary_cm-1": {"q = (0, 1/2, 1)": [49, 55, 58, 63, 66, 70, 76, 77, 81, 86, 91, 101, 101, 113, 120, 138, 138, 146, 146, 154, 159, 173, 190, 205, 242, 251, 267, 268, 279, 285, 288, 305, 312, 317, 332, 348, 378, 381, 392, 410, 425, 442, 446, 454, 465, 491, 497, 520, 534, 539, 564, 582, 590, 599, 632, 655, 690], "q = (1/2, 0, 1/2)": [50, 52, 53, 54, 63, 67, 69, 79, 79, 89, 96, 96, 106, 109, 128, 136, 136, 147, 152, 159, 160, 175, 195, 206, 246, 259, 260, 278, 279, 284, 285, 289, 302, 347, 351, 356, 376, 386, 387, 401, 430, 446, 446, 458, 464, 487, 501, 502, 544, 548, 551, 576, 593, 610, 614, 652, 692], "q = (0, 0, 3/2) ≡ (0, 1, 1/2)": [56, 56, 60, 69, 69, 70, 81, 81, 82, 85, 85, 86, 100, 100, 132, 142, 143, 143, 145, 149, 149, 157, 191, 191, 232, 232, 267, 275, 275, 299, 299, 304, 308, 329, 329, 358, 358, 358, 375, 425, 425, 429, 450, 450, 455, 508, 508, 511, 518, 518, 576, 594, 594, 605, 646, 646, 688]}, "dispersion_cm-1": {"(ζ, 0, 0)": {"ζ = 0": [0, 0, 0, 63, 63, 66, 74, 82, 82, 91, 100, 100, 110, 122, 122, 138, 144, 144, 149, 149, 150, 171, 195, 195, 231, 243, 243, 267, 269, 269, 284, 310, 310, 354, 354, 367, 367, 385, 401, 407, 420, 420, 441, 459, 459, 484, 496, 496, 524, 524, 559, 581, 609, 609, 612, 612, 694], "ζ = 3/4*": [51, 54, 59, 64, 64, 69, 72, 76, 83, 89, 94, 97, 105, 108, 122, 135, 141, 147, 148, 153, 161, 168, 197, 202, 242, 254, 261, 269, 275, 285, 298, 301, 309, 328, 340, 348, 361, 370, 408, 419, 427, 437, 442, 449, 461, 498, 505, 508, 530, 540, 565, 582, 588, 602, 640, 648, 691], "ζ = 3/2": [49, 55, 58, 63, 66, 70, 76, 77, 81, 86, 91, 101, 101, 113, 120, 138, 138, 146, 146, 154, 159, 173, 190, 205, 242, 251, 267, 268, 279, 285, 288, 305, 312, 317, 332, 348, 378, 381, 392, 410, 425, 442, 446, 454, 465, 491, 497, 520, 534, 539, 564, 582, 590, 599, 632, 655, 690]}, "(ζ, ζ, 0)": {"ζ = 0": [0, 0, 0, 63, 63, 66, 74, 82, 82, 91, 100, 100, 110, 122, 122, 138, 144, 144, 149, 149, 150, 171, 195, 195, 231, 243, 243, 267, 269, 269, 284, 310, 310, 354, 354, 367, 367, 385, 401, 407, 420, 420, 441, 459, 459, 484, 496, 496, 524, 524, 559, 581, 609, 609, 612, 612, 694], "ζ = 1/3*": [43, 49, 58, 62, 66, 68, 75, 80, 84, 86, 92, 96, 100, 111, 123, 137, 140, 144, 146, 150, 165, 174, 192, 203, 238, 251, 263, 268, 277, 282, 290, 295, 307, 329, 344, 354, 377, 377, 404, 411, 419, 426, 443, 458, 466, 491, 497, 514, 534, 540, 555, 583, 592, 601, 629, 642, 694], "ζ = 1/2": [49, 55, 58, 63, 66, 70, 76, 77, 81, 86, 91, 101, 101, 113, 120, 138, 138, 146, 146, 154, 159, 173, 190, 205, 242, 251, 267, 268, 279, 285, 288, 305, 312, 317, 332, 348, 378, 381, 392, 410, 425, 442, 446, 454, 465, 491, 497, 520, 534, 539, 564, 582, 590, 599, 632, 655, 690]}, "(0, 0, ζ)": {"ζ = 0": [0, 0, 0, 63, 63, 66, 74, 82, 82, 91, 100, 100, 110, 122, 122, 138, 144, 144, 149, 149, 150, 171, 195, 195, 231, 243, 243, 267, 269, 269, 284, 310, 310, 354, 354, 367, 367, 385, 401, 407, 420, 420, 441, 459, 459, 484, 496, 496, 524, 524, 559, 581, 609, 609, 612, 612, 694], "ζ = 3/4*": [51, 51, 54, 60, 60, 66, 73, 73, 87, 93, 93, 97, 112, 117, 117, 129, 148, 148, 155, 155, 164, 168, 203, 203, 260, 260, 268, 268, 271, 285, 297, 297, 307, 340, 340, 343, 365, 365, 422, 427, 427, 438, 452, 452, 456, 500, 500, 500, 541, 541, 567, 580, 580, 598, 648, 648, 690], "ζ = 3/2": [56, 56, 60, 69, 69, 70, 81, 81, 82, 85, 85, 86, 100, 100, 132, 142, 143, 143, 145, 149, 149, 157, 191, 191, 232, 232, 267, 275, 275, 299, 299, 304, 308, 329, 329, 358, 358, 358, 375, 425, 425, 429, 450, 450, 455, 508, 508, 511, 518, 518, 576, 594, 594, 605, 646, 646, 688]}}, "density_of_states": {"bin_width_cm-1": 40, "percent_of_modes": [1, 14, 10, 11, 5, 2, 8, 7, 5, 5, 6, 5, 5, 4, 5, 3, 2, 2]}, "mean_frequency_cm-1": 295, "mean_frequency_by_element_cm-1": {"Tl": 107, "Te": 240, "O": 393}, "debye_temperature_of_the_mean_frequency_K": 566, "widest_gap_cm-1": 33, "branch_groups": [{"branches": 22, "range_cm-1": [0, 175], "kinetic_energy_percent": {"Tl": 78, "O": 14}}, {"branches": 2, "range_cm-1": [189, 206], "kinetic_energy_percent": {"O": 86, "Tl": 13}}, {"branches": 21, "range_cm-1": [231, 466], "kinetic_energy_percent": {"O": 93}}, {"branches": 11, "range_cm-1": [484, 655], "kinetic_energy_percent": {"O": 96}}, {"branches": 1, "range_cm-1": [688, 695], "kinetic_energy_percent": {"O": 100}}], "zero_point_energy_meV_per_atom": 54.8, "vibrational_free_energy_meV_per_atom": {"50 K": 54, "100 K": 51, "200 K": 38, "298 K": 16, "600 K": -90, "1000 K": -287}, "vibrational_entropy_J_per_K_mol_atoms": {"50 K": 3.0, "100 K": 8.4, "200 K": 17.8, "298 K": 25.3, "600 K": 40.9, "1000 K": 53.2}, "isochoric_heat_capacity_J_per_K_mol_atoms": {"50 K": 5.3, "100 K": 10.4, "200 K": 17.0, "298 K": 20.4, "600 K": 23.6, "1000 K": 24.4}, "isochoric_specific_heat_at_298_K_J_per_g_K": 0.251, "mean_on_site_force_constant_N_per_m": {"Tl": 204, "Te": 615, "O": 168}, "rms_displacement_along_one_axis_at_298_K_Å": {"Tl": 0.081, "Te": 0.064, "O": 0.092}, "rms_displacement_along_one_axis_at_0_K_Å": {"Tl": 0.032, "Te": 0.029, "O": 0.058}, "rms_displacement_by_axis_at_298_K_Å": {"Tl": {"c": 0.081, "perpendicular to c": 0.081}, "Te": {"c": 0.067, "perpendicular to c": 0.063}, "O": {"c": 0.089, "perpendicular to c": 0.093}}}, "structure": {"cell": {"a": 9.711, "c": 9.519}, "sites": [["Tl", "18f", 0.0445, 0.2581, 0.6509], ["Te", "3a", 0, 0, 0], ["O", "18f", 0.0226, 0.2244, 0.399], ["O", "18f", 0.0387, 0.1833, 0.8885]], "relaxed_in": "r²SCAN", "starting_structure": "a measured one from the Crystallography Open Database"}, "ground_state": {"method": "r²SCAN", "program": "dft", "energy_above_hull_meV_per_atom": 0, "magnetic_order": "none"}, "notes_on_the_results": {"notes": ["The zone's boundary is listed only where a wave doubles the cell. The softest mode there has 92% of its kinetic energy on Tl, and moves the atoms mostly perpendicular to c. Tl moves furthest.", "It's calculated as a metal, without LO–TO splitting, so if the real crystal has a gap, the top of each band of modes may be too low.", "The remaining notes are on the crystal's structure and ground state.", "In r²SCAN, a gap as narrow as this crystal's is often half the real one, or less."]}, "run_times": {"this_property": ["r²SCAN single point (19 atoms, 160 k-points): 23 s on 4 vCPUs (AMD EPYC).", "r²SCAN single point, 91 runs: from 15 s (19 atoms, 160 k-points) to 57 s (38 atoms, 80 k-points) on 16 vCPUs (AMD EPYC), summing to 53 min.", "phonopy, phonon spectrum and thermal properties from given force constants (19 atoms): 2 s on 4 vCPUs (AMD EPYC).", "phonopy, phonon density of states from given force constants (19 atoms): 2 s on 4 vCPUs (AMD EPYC).", "phonopy, phonon dispersion from given force constants (19 atoms): 2 s on 4 vCPUs (AMD EPYC).", "Together these used 14 vCPU-hours."]}}